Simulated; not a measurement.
{"formula": "SrCu7O12", "space_group": "Im-3", "property": "relaxed structure and formation energy", "method": {"name": "r²SCAN", "program": "dft", "known_error": "On oxides and halides in our tests, it missed measured formation enthalpies by 0.07 eV per atom and volumes by 1% on average. Its competing phases and elements may have used any of our builds. Put on one zero, their energies agreed within 0.13 meV per atom in nine of ten, but about one magnetic run in fifty ended in another state."}, "notes": ["A learned potential took the relaxation's first steps, and DFT finished it. No distortion of lower symmetry was looked for, except any that an order of spins or orbitals brings, so the crystal may be unstable against one.", "The hull is built from a list of measured and predicted phases of these elements, in the same method. Most of those were relaxed by a learned potential and then loosely by DFT, which in a few left the potential's cell as it was.", "In our tests the cohesive energies of 22 transition metals missed by 0.4 eV per atom on average, and a compound carries its elements' errors in proportion.", "The states at the Fermi level are averaged over about 0.1 eV.", "A label such as Cu1 counts that element's sites, in the structure's order.", "The formation energy is relative to fcc Sr (ferromagnetic in r²SCAN, unlike the real metal; the moments lower that metal by about 8 meV per Sr atom), fcc Cu and O₂ molecules.", "Our list of phases has no other structure of this formula, so none was compared.", "Without a U, r²SCAN can turn an insulating oxide or halide with moments into a metal.", "r²SCAN can give a metal moments that are too large, or that the real one lacks, and can choose the wrong order."], "values": {"formation_energy_eV_per_atom": -0.847, "energy_above_hull_meV_per_atom": 58, "cohesive_energy_eV_per_atom": 4.0, "band_gap_eV": 0.0, "states_at_fermi_level_per_eV_per_atom": 0.4, "unenhanced_sommerfeld_coefficient_mJ_per_K2_per_mol_of_atoms": 0.95, "density_g_per_cm3": 6.29, "volume_Å3_per_atom": 9.56, "magnetic_order": "antiferromagnetic", "kind_of_order_is_decided_in_this_method": true, "net_moment_μB_per_formula_unit": 0.0, "dimensions_of_bonding": 3, "is_polar": false, "nearest_neighbours_Å": {"Cu–O": 1.85, "Sr–O": 2.62}, "neighbours": {"Sr": "12 O at 2.62 Å [SrO₁₂ icosahedron]", "Cu1": "4 O at 1.85 Å [CuO₄ square]", "Cu2": "6 O at 1.95 Å [CuO₆ octahedron]", "O": "3 Cu (1 at 1.85 and 2 at 1.95 Å) and 1 Sr at 2.62 Å"}, "shortest_distances_of_other_pairs_Å": {"Sr–Cu": 3.14, "Cu–Cu": 3.14}, "lowest_mixture_of_other_formulas": [{"formula": "Cu3O4", "space_group": "P2_1/c", "share_of_atoms": 0.583, "formation_energy_eV_per_atom": -0.668, "structure_is_by_analogy": true}, {"formula": "SrCu2O4", "space_group": "I4_1/a", "share_of_atoms": 0.35, "formation_energy_eV_per_atom": -1.467, "structure_is_by_analogy": true}, {"formula": "O2", "space_group": "C2/m", "share_of_atoms": 0.067, "formation_energy_eV_per_atom": -0.028, "structure_is_from": "the Materials Project"}], "energy_above_that_mixture_meV_per_atom": 58}, "structure": {"cell": {"a": 7.259}, "sites": [["Sr", "2a", 0, 0, 0], ["Cu", "6b", 0, 0.5, 0.5], ["Cu", "8c", 0.25, 0.25, 0.25], ["O", "24g", 0, 0.1752, 0.3157]], "relaxed_in": "r²SCAN", "before_relaxation": {"source": "a calculated one from the Alexandria database", "space_group": "Im-3", "cell": {"a": 7.355}, "sites": [["Sr", "2a", 0, 0, 0], ["Cu", "6b", 0, 0.5, 0.5], ["Cu", "8c", 0.25, 0.25, 0.25], ["O", "24g", 0, 0.1752, 0.3148]]}}, "notes_on_the_results": {"notes": ["Through its 12 O, Sr shares faces with 8 Cu, and edges with 6 Cu. Through its 4 O, Cu1 shares edges with 2 Sr, and corners with 8 Cu (Cu–O–Cu 112°). Through its 6 O, Cu2 shares faces with 2 Sr, and corners with 12 Cu (Cu–O–Cu 112 to 137°)."]}, "run_times": {"relaxation_and_ground_state": ["The learned potential PET-MAD, first guess at the structure, which DFT may not use (20 atoms): 10 s on 4 vCPUs (Intel Xeon).", "r²SCAN single point, 14 runs: from 10 s (20 atoms, 4×4×4 k-mesh, spin-polarised) to 2.2 min (20 atoms, 6×6×6 k-mesh, spin-polarised, light settings) on 4 vCPUs, summing to 7.5 min.", "r²SCAN single point, 3 runs (40 atoms, spin-polarised): from 14 s (54 k-points, light settings) to 2.4 min (108 k-points, light settings) on 16 vCPUs, summing to 3.1 min.", "r²SCAN relaxation, 2 runs (20 atoms, 6×6×6 k-mesh): 12 s (5 steps) and 14 s (4 steps) on 4 vCPUs.", "r²SCAN relaxation (40 atoms, 5×5×5 k-mesh, spin-polarised, 4 steps): 4 s on one H100 GPU.", "r²SCAN single point with band energies (40 atoms, 256 k-points, bands at 65 k-points, spin-polarised): 2.8 min on 16 vCPUs (Intel Xeon).", "Together these used 2.1 vCPU-hours and 4 s of an H100."]}}